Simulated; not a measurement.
{"formula": "Pt3AuBe2", "space_group": "P4/mmm", "property": "electric field gradients and quadrupole couplings", "method": {"name": "r²SCAN", "program": "dft", "known_error": "These runs use's own PAW data, which differ from the ground state's."}, "notes": ["The gradients are for atoms at rest. Vzz is the tensor's principal value of largest size. A coupling is the size of eQVzz/h, for the isotope's tabulated quadrupole moment Q (Stone, IAEA, INDC(NDS)-0833, 2021). A site's number counts its element's sites in the structure's order.", "Spin–orbit coupling is left out, which can move the gradients at and beside Pt and Au. In our tests it moved some heavy elements' by next to nothing, and Bi's in Bi₂Se₃ by over half."], "caution": "Some of these results are doubtful; see the notes after them.", "values": {"sites": {"Pt1": {"Vzz_1e21_V_per_m2": null}, "Pt2": {"Vzz_1e21_V_per_m2": 5.28, "asymmetry": 0.0}, "Au": {"Vzz_1e21_V_per_m2": 3.55, "asymmetry": 0.0, "Vzz_axis": "along c", "isotope": "197Au", "quadrupole_coupling_size_MHz": 46.9, "highest_NQR_line_MHz": 23.4}, "Be": {"Vzz_1e21_V_per_m2": 0.0}}}, "structure": {"cell": {"a": 2.809, "c": 9.9}, "sites": [["Pt", "1a", 0, 0, 0], ["Pt", "2g", 0, 0, 0.2825], ["Au", "1d", 0.5, 0.5, 0.5], ["Be", "2h", 0.5, 0.5, 0.15]], "relaxed_in": "r²SCAN", "starting_structure": "a calculated one from the Alexandria database"}, "ground_state": {"method": "r²SCAN", "program": "dft", "energy_above_hull_meV_per_atom": 12, "magnetic_order": "none"}, "notes_on_the_results": {"notes": ["In 10²¹ V/m², Vzz comes out as +0.93 (asymmetry 0.00) at Pt1. That isn't given as a value, since it changes much with the k-points.", "By Löwdin's projections in the DFT code, Au's d orbitals hold 9.71 electrons, and dxy + dx²−y² − (dxz + dyz)/2 − dz² is +0.03, with z along the axis of Vzz. These counts move charge from anions to cations, so they compare only between sites with like neighbours, and to about 0.03 electron. A positive imbalance makes Vzz more positive, but uneven p orbitals, which aren't counted, often outweigh it.", "At Be, Vzz is under 0.005 in size, and is counted as zero.", "The gradient at Pt2 is what is left of large parts that cancel.", "The gradient at Au is less sure than the known error says. Those of linear gold(I) were 11 to 38% too small, and those of square-planar gold(III) up to 1.9 mm/s off, most of all where the measured one is near zero.", "At Pt2, a coarser mesh of k-points may change the gradient by up to a quarter, or by 0.04 × 10²¹ V/m² where it is small.", "We haven't compared a gradient at Pt2 with measurement, so the known error doesn't cover it."]}, "run_times": {"this_property": ["r²SCAN single point with electric field gradients (6 atoms, 5,120 k-points): 68 s on 4 vCPUs (Intel Xeon).", "r²SCAN single point with electric field gradients on a coarser k-mesh as a check (6 atoms, 2,312 k-points): 59 s on 4 vCPUs (Intel Xeon).", "r²SCAN single point (6 atoms, 1,176 k-points): 15 s on 4 vCPUs (Intel Xeon).", "Together these used 9.5 vCPU-minutes."]}}